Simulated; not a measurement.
{"formula": "C2H18MgN2O12S2", "space_group": "P-1", "property": "Bader charges", "method": {"name": "r²SCAN+rVV10, with Bader's analysis of the density", "program": "our DFT code", "known_error": "In our tests on over 100 crystals, our DFT code's and VASP's mean charges of an element differed by 0.01 e in the median, and by about 0.3 e at most, in perchlorates, where our DFT code's match a calculation with all the electrons."}, "notes": ["Sites are numbered by element in the order of the structure's list, and are given only where an element's atoms differ by 0.05 e or more.", "A Bader charge is not an oxidation state: in a salt it's usually smaller, and in an alloy it also counts how the atoms share the space.", "Our own script averages the atoms' charges, and gives any maximum of the density on a bond between two like atoms of a non-metal or metalloid to those atoms.", "The remaining notes are on the crystal's structure and ground state.", "In a crystal of molecules, the gap in r²SCAN+rVV10 was typically 35 to 45% narrower than by G₀W₀ in our tests."], "values": {"mean_charges_e": {"N": -1.17, "H": 0.47, "Mg": 1.79, "C": 0.31, "S": 4.07, "O": -1.4}, "charges_of_unlike_sites_e": {"H1": 0.64, "H2": 0.64, "H3": 0.51, "H4": 0.64, "H5": 0.52, "H6": 0.07, "H7": 0.64, "H8": 0.5, "H9": 0.09, "O1": -1.42, "O2": -1.32, "O3": -1.47, "O4": -1.31, "O5": -1.43, "O6": -1.42}, "mean_basin_volumes_Å3": {"N": 12.6, "H": 2.8, "Mg": 4.6, "C": 7.8, "S": 3.5, "O": 16.5}}, "structure": {"cell": {"a": 6.748, "b": 6.918, "c": 7.157, "alpha": 75.53, "beta": 71.14, "gamma": 79.52}, "sites": [["N", "2i", 0.3133, 0.4935, 0.7592], ["H", "2i", 0.0446, 0.7504, 0.345], ["H", "2i", 0.1723, 0.6252, 0.1824], ["H", "2i", 0.1925, 0.5927, 0.7177], ["H", "2i", 0.2465, 0.9602, 0.6251], ["H", "2i", 0.2497, 0.3762, 0.8732], ["H", "2i", 0.3667, 0.3297, 0.5351], ["H", "2i", 0.403, 0.9492, 0.7447], ["H", "2i", 0.3972, 0.5653, 0.8134], ["H", "2i", 0.4186, 0.6898, 0.3678], ["Mg", "1a", 0, 0, 0], ["C", "2i", 0.4565, 0.4136, 0.5836], ["S", "2i", 0.2078, 0.2177, 0.2521], ["O", "2i", -0.0016, 0.7373, 0.6018], ["O", "2i", 0.0755, 0.7476, 0.2019], ["O", "2i", 0.1708, 0.1747, 0.0724], ["O", "2i", 0.2557, 0.9328, 0.7631], ["O", "2i", 0.3282, 0.3944, 0.1804], ["O", "2i", 0.329, 0.0431, 0.3465]], "relaxed_in": "r²SCAN+rVV10", "starting_structure": "a measured one from the Crystallography Open Database"}, "ground_state": {"method": "r²SCAN+rVV10", "program": "our DFT code", "energy_above_hull_meV_per_atom": 41, "magnetic_order": "none"}, "run_times": {"this_property": ["Our DFT code, r²SCAN+rVV10 single point with Bader charges (37 atoms, 150 k-points): 25 s on 16 vCPUs (AMD EPYC)."]}}